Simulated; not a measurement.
{"formula": "Na2SO4", "space_group": "Fddd", "property": "refractive index and optical absorption", "method": {"name": "r²SCAN by independent particles, moved to HSE06's gap, without excitons, local fields, phonons or spin–orbit coupling", "program": "dft", "known_error": "In our tests on 54 crystals with direct gaps over 1.2 eV, it missed the refractive index measured below the gap by 3% on average, while Abbe numbers were about a quarter too high, and absorption near the edge was often only half the measured."}, "notes": ["The onsets share the error of HSE06's gap. In our tests on 19 crystals other than halides to which it gave over 6 eV, HSE06 missed the measured gap, mostly an edge of absorption, by 0.65 eV on average, and was usually too narrow.", "The remaining notes are on the crystal's structure and ground state.", "The gap in r²SCAN is typically 20 to 30% too narrow, by our tests."], "values": {"refractive_index_at_long_wavelengths": 1.51, "electronic_permittivity": 2.29, "refractive_index_at_589_nm": 1.52, "refractive_index_at_589_nm_by_polarisation": {"along a": 1.52, "along b": 1.53, "along c": 1.52}, "birefringence_at_long_wavelengths": 0.012, "birefringence_at_589_nm": 0.012, "abbe_number": 85, "onset_of_direct_absorption_at_1_per_μm_eV": 8.43, "onset_above_band_gap_eV": 1.32, "onset_of_direct_absorption_at_10_per_μm_eV": 9.2, "direct_absorption_at_589_nm_per_μm": 0, "efficiency_of_an_ideal_solar_cell_0.5_μm_thick_by_direct_absorption_percent": 0.0}, "measured": ["The measured refractive index is 1.471, for visible light polarised along a (quoted by the Handbook of Mineralogy). In this crystal's measurements the axes have been renamed where needed, so that they should be the calculated cell's. The papers may name them otherwise.", "The measured refractive index is 1.485, for visible light polarised along b (quoted by the Handbook of Mineralogy). In this crystal's measurements the axes have been renamed where needed, so that they should be the calculated cell's. The papers may name them otherwise.", "The measured refractive index is 1.477, for visible light polarised along c (quoted by the Handbook of Mineralogy). In this crystal's measurements the axes have been renamed where needed, so that they should be the calculated cell's. The papers may name them otherwise.", "An index that is measured with visible or near-infrared light lies above its long-wavelength limit, and the more so the nearer the light is to the gap.", "Measured: refractive index 1.477 (at 589 nm, 293 K).", "Measured: refractive index 1.48 (thenardite, at 589 nm, mean index).", "Measured: refractive index 1.484 (orthorhombic).", "Measured: refractive index 1.476 (thenardite, at 589 nm).", "Measured: refractive index 1.48 (at 589 nm).", "Measured: refractive index 1.477 (thenardite, at 589 nm).", "Measured: refractive index 1.464 (at 589 nm, single value).", "Measured: size of the birefringence 0.013 (thenardite).", "Measured: size of the birefringence 0.015 (thenardite, single crystal, at 589 nm)."], "structure": {"origin_choice": 2, "cell": {"a": 5.855, "b": 9.73, "c": 12.268}, "sites": [["Na", "16f", 0.125, 0.4401, 0.125], ["S", "8a", 0.125, 0.125, 0.125], ["O", "32h", 0.0213, 0.285, 0.4433]], "relaxed_in": "r²SCAN", "starting_structure": "a measured one from the Crystallography Open Database"}, "ground_state": {"method": "r²SCAN", "program": "dft", "energy_above_hull_meV_per_atom": 0, "magnetic_order": "none"}, "notes_on_the_results": {"notes": ["Every transition is moved up by 1.17 eV, which makes the least direct gap 7.13 eV, as in HSE06. The band gap in HSE06 is 7.11 eV, and without phonons nothing is absorbed between the two.", "The transition across r²SCAN's least direct gap, at Γ, is forbidden or nearly so: its Kane energy 2|p|²/m is under 0.01 eV. The first transition at that point whose mean Kane energy is 1 eV or more lies 1.82 eV higher.", "Direct absorption that is under 1 per μm, but can still matter in a thick piece, begins at the least direct gap of 7.13 eV.", "Some polarisation reaches 1 per μm at 8.22 eV, and at 8.64 eV all of them do, a spread of 0.42 eV. By axis, it is first reached at 8.22 eV along a, 8.40 eV along b and 8.64 eV along c.", "Up to 14 eV, the mean ε₂, smoothed, has a peak of 3.4 at 11.7 eV."]}, "run_times": {"this_property": ["HSE06 single point with band energies (14 atoms, 32 k-points, bands at 2 k-points): 14 s on 16 vCPUs (AMD EPYC).", "r²SCAN single point with independent-particle optics, 2 runs (14 atoms, 5×5×5 k-mesh): 10 s (1 k-point for the optics, 28 empty bands) and 84 s (42 empty bands) on 4 vCPUs (AMD EPYC).", "Together these used 10 vCPU-minutes."]}}